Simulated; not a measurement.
{"formula": "Mg3Cd", "space_group": "P6_3/mmc", "property": "orbital make-up of the electronic states", "method": {"name": "r²SCAN, with Löwdin's projections of the states", "program": "our DFT code", "known_error": "In our tests on 61 crystals, our DFT code and VASP agreed within 0.05 eV on a centre and 1 point on a share nine times in ten, but another choice of orbitals often changes a share by 10 to 60% of itself, and typically moves a centre by 0.1 eV, or by 0.3 for an early metal's d and 0.7 for a metal's p."}, "notes": ["Our DFT code projects the states on free atoms' orbitals, made orthogonal by Löwdin's method, and our own script averages over energy, so counts and shares are approximate.", "A shell's centre is the mean energy of the middle 80% of its filled states, over all its element's atoms, and its marks are the means around their 10% and 90% points. Its count includes its share of the bonds, so a formally empty shell has one too.", "In our tests against measurement (in arXiv:1505.05245 and arXiv:2007.11150), r²SCAN put the d states of Zn and Cd 1.6 to 3.2 eV too high.", "Energies are from the Fermi level, and states are counted down to −17 eV. A shell may have gaps between its marks, so its centre is a mean and needn't be a level. Weight in a distant band can pull a mark far out, and the centre too.", "Densities of states are of both spins, and are converged to about 5%, except beside narrow peaks and in dips. Those at the Fermi level are averaged over about 0.1 eV, so beside a steep edge they take in its tail."], "caution": "Some of these results are doubtful; see the notes after them.", "values": {"filled_shells": {"Cd 4d": {"electrons_per_atom": 10.0, "centre_eV": -9.29, "lower_mark_eV": -9.4, "upper_mark_eV": -9.2}}, "states_at_the_fermi_level_per_eV_per_atom": 0.28, "mean_states_per_eV_per_atom_in_ranges_from_the_fermi_level": {"−1.5 to 0 eV": 0.34, "−0.3 to 0 eV": 0.31, "0 to 0.3 eV": 0.26, "0 to 1.5 eV": 0.38}, "shares_at_the_fermi_level_percent": {"the rest": 100}, "states_at_the_fermi_level_per_eV_per_atom_of_its_element": {"Cd 4d": 0.005}}, "structure": {"cell": {"a": 6.295, "c": 4.978}, "sites": [["Mg", "6h", 0.8314, 0.6628, 0.25], ["Cd", "2c", "1/3", "2/3", 0.25]], "relaxed_in": "r²SCAN", "starting_structure": "a calculated one from the Materials Project"}, "ground_state": {"method": "r²SCAN", "program": "our DFT code", "energy_above_hull_meV_per_atom": 0, "magnetic_order": "none"}, "notes_on_the_results": {"notes": ["Within 1.5 eV of the Fermi level the density of states, per eV and atom and averaged over about 0.1 eV, is highest (0.43) at +1.35 eV. Within 1.5 eV of the Fermi level it is lowest (0.26) at +0.05 eV.", "The rest of the states lies in shells that aren't named, such as most elements' outer s, or in no orbital, as between the atoms. At the Fermi level it is so large that the named shells are a poor description. Most metals' empty p shells aren't projected on, so their neighbours' counts and shares take in part of that weight."]}, "run_times": {"this_property": ["Our DFT code, r²SCAN single point with density of states (8 atoms, 7×7×7 k-mesh, 1,872-point k-mesh for the density of states): 22 s on 4 vCPUs (AMD EPYC)."]}}